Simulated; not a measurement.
{"film": "amorphous InGaZnO₄ (cooled at 3 K/ps)", "defect": "an oxygen vacancy", "method": "Plane-wave PAW DFT in VASP 6.6.1, with the potentials In_d, Ga_d_GW, Zn, O and H, at 450 eV, in a periodic amorphous cell of about 72 metal atoms, made self-consistent at the one k-point (¼, ¼, ¼). Each run begins with a rough one in PBEsol, which in a charged cell gives a BRMIX warning, as it starts from neutral atoms. Every run is a single point at a structure that r²SCAN relaxed in our DFT code, in a cell that a learned potential had quenched. A defect's structure is a minimum from a search about one site. It needn't be the lowest there, nor its charge the stable one. The cell has one defect for about 100 O, and a uniform background cancels any charge. Its O are matched to the perfect film's by the least movement, which also names any vacant site, and a distance from the defect is from the nearest of that site and its H. The O K edge is the absorption of X-rays by one O's 1s electron, in the dipole approximation, as the mean of three polarisations. The cell is made self-consistent, without spin, with a whole 1s electron or half of one taken from that O and from the cell, in the meta-GGA r²SCAN or LAK. With that density held, the empty levels are found at four special k-points. A line's energy is its level, plus the cost in total energy of the whole hole in the same functional, plus one constant for each method, which puts crystalline ZnO's highest peak at 537.6 eV, the median of seven published spectra, which span 1.1 eV. Lines are Gaussians, 1 eV wide at half height, and there are no vibrations or excitations of a second electron. Everything is for 528 to 548 eV. The edge is where the cross-section first reaches 0.25 Mb, the mean energy is weighted by it, and a peak is a maximum that stands out by 3% of the highest. An initial-state shift is the depth of r²SCAN's 1s level with no hole, less the mean in the perfect cell. For that, the levels of the half of the atoms that lie furthest from the defect are aligned with the perfect cell's. The O is the hydroxyl's, or at a vacancy the one within 4 Å whose level the vacancy changes most, up or down. It's compared with the O at the same site of the perfect film. A film's spectrum would be the mean over all its O. The initial-state shifts aren't corrected for the charged defect's periodic images or background. In, Ga and Zn count as bonded to O within 2.65, 2.35 and 2.5 Å, and to H within 2.45, 2.2 and 2.25, and H to O within 1.3.", "film's_making": "The film is modelled by 8 cubic, periodic and stoichiometric cells of 168 atoms, with no surface and no hydrogen of their own. A learned potential cooled each from a melt, at 3 K/ps from 1,900 to 700 K, at no pressure. r²SCAN relaxed the cells to zero pressure, though a cube keeps a shear stress of about 1 GPa, and aged them: it put a vacancy (neutral, and +2) or a proton at each O, or a hydride beside each metal atom, relaxed, undid that and relaxed again, and kept any form that was over 0.04 eV lower with no O–O or metal–metal bond. A wider search can still find lower ones. A sputtered or ALD film isn't made so, and its structure may differ.", "known_errors": "At three sites in r²SCAN with a whole hole, a 3×3×3 mesh in place of the four k-points changed the cross-section by 1% on average, and moved the edge and peaks by at most 0.1 eV, though a faint peak can come or go. No larger cell was tried, and no second code has repeated a spectrum.", "lab_check": "Six measured peaks of crystalline β-Ga₂O₃, In₂O₃ and Mg(OH)₂ were compared with our nearest ones. On the scale that we had fixed beforehand, from the highest peaks of ZnO and MgO, r²SCAN's with a whole hole were 1.0 eV off on average, or 30% of the peaks' spacing, which misses our bar of 15%. That matched different peaks of MgO, so after seeing the spectra we set the scale here on ZnO alone. On it the miss is 0.5 eV (15%) with a whole hole in either functional, which is no fresh test. Half a hole does as well on the oxides, but gives no separate first peak in the hydroxide. The heights weren't checked, and we found no measured spectrum of a film like these or of a defect.", "series": "O K edges: oxygen vacancies in amorphous InGaZnO₄ (cooled at 3 K/ps)", "cell": {"name": "cell 8, site 120", "atoms_with_no_defect": "In24 Ga24 Zn24 O96", "side_Å": 12.8, "film's_density_g/cm³": 5.88}, "charge": "+2", "metals_about_the_vacant_site_in_the_perfect_film": "InGaZn2", "atoms_within_4_Å_of_the_defect_or_described_below,_by_their_numbers_in_this_cell,_xyz_in_Å": "the vacant site: 0.00 0.00 0.00; Ga 31: 0.68 -1.71 -0.54; O 97: 1.85 -0.77 0.59; In 13: 0.87 0.63 1.82; O 92: -0.90 -2.10 0.39; O 111: -0.45 -1.36 -1.97; O 104: 1.39 2.08 0.32; Zn 59: -1.98 -0.76 1.37; Zn 57: 0.07 2.27 -1.14; O 79: -1.19 0.83 2.19; O 76: -1.52 2.41 -0.08; O 75: 0.60 1.40 -2.73; O 147: 1.05 -1.28 2.98; O 81: 1.92 -2.93 -1.07; In 3: -0.49 -0.25 -3.65; In 22: -2.16 -2.53 -1.71; O 127: -3.71 -0.51 0.48; Ga 25: 2.71 -1.91 2.03", "O": "atom 97", "is": "the most changed O within 4 Å", "neighbours_(and_how_many_O_each_metal_has)": "Ga at 1.88 Å (4 O), Ga at 2.03 Å (5 O), In at 2.12 Å (5 O)", "from_the_defect_Å": 2.09, "in_the_perfect_film": "Ga at 1.89 Å (5 O), Zn at 1.95 Å (4 O), In at 2.16 Å (6 O)", "moved_from_there_Å": 1.2, "initial-state_shift_in_r²SCAN_eV": 0.42, "of_which_the_change_from_the_perfect_film_eV": 1.07, "absorption_in_the_perfect_film": {"cross-section_in_Mb_at_every_0.5_eV_from_528_eV": {"r²SCAN, whole hole": "0.00 0.00 0.00 0.00 0.00 0.02 0.06 0.14 0.25 0.44 0.75 0.96 0.89 0.71 0.59 0.66 0.84 0.89 0.82 0.77 0.74 0.74 0.71 0.67 0.65 0.65 0.61 0.54 0.48 0.42 0.39 0.35 0.33 0.33 0.32 0.34 0.38 0.39 0.38 0.36 0.36", "r²SCAN, half a hole": "0.00 0.00 0.00 0.01 0.02 0.06 0.11 0.17 0.27 0.46 0.68 0.81 0.85 0.74 0.66 0.76 0.88 0.87 0.91 0.93 0.91 0.88 0.85 0.85 0.85 0.83 0.79 0.71 0.64 0.59 0.54 0.47 0.42 0.39 0.39 0.42 0.45 0.46 0.43 0.41 0.41", "LAK, whole hole": "0.00 0.00 0.00 0.00 0.00 0.02 0.07 0.16 0.27 0.46 0.76 0.94 0.85 0.66 0.57 0.68 0.83 0.85 0.78 0.73 0.71 0.72 0.69 0.64 0.62 0.61 0.58 0.52 0.46 0.43 0.40 0.36 0.34 0.34 0.32 0.33 0.37 0.39 0.38 0.35 0.35"}, "peaks_in_eV_(and_Mb)": {"r²SCAN, whole hole": "533.6 (0.96), 536.4 (0.90), 546.4 (0.39)", "r²SCAN, half a hole": "533.9 (0.85), 537.4 (0.93), 546.4 (0.46)", "LAK, whole hole": "533.5 (0.94), 536.3 (0.87), 546.5 (0.39)"}, "edge_eV": {"r²SCAN, whole hole": 531.99, "r²SCAN, half a hole": 531.91, "LAK, whole hole": 531.93}, "mean_energy_eV": {"r²SCAN, whole hole": 538.71, "r²SCAN, half a hole": 539.01, "LAK, whole hole": 538.69}}, "absorption_with_the_defect": {"cross-section_in_Mb_at_every_0.5_eV_from_528_eV": {"r²SCAN, whole hole": "0.00 0.00 0.00 0.00 0.00 0.03 0.10 0.20 0.36 0.69 1.02 1.25 1.23 0.97 0.73 0.58 0.53 0.55 0.53 0.49 0.47 0.48 0.48 0.43 0.38 0.40 0.48 0.52 0.53 0.56 0.58 0.55 0.51 0.51 0.52 0.50 0.45 0.43 0.43 0.43 0.42", "r²SCAN, half a hole": "0.00 0.00 0.00 0.00 0.01 0.05 0.13 0.24 0.39 0.57 0.85 1.15 1.29 1.26 1.02 0.79 0.77 0.74 0.66 0.61 0.61 0.61 0.56 0.48 0.46 0.50 0.54 0.56 0.59 0.64 0.65 0.63 0.61 0.62 0.62 0.57 0.53 0.51 0.51 0.51 0.49", "LAK, whole hole": "0.00 0.00 0.00 0.00 0.01 0.04 0.12 0.21 0.41 0.76 1.06 1.25 1.16 0.88 0.65 0.53 0.51 0.53 0.51 0.47 0.46 0.48 0.47 0.40 0.35 0.37 0.45 0.49 0.50 0.53 0.56 0.54 0.53 0.54 0.54 0.49 0.43 0.41 0.41 0.41 0.40"}, "peaks_in_eV_(and_Mb)": {"r²SCAN, whole hole": "533.7 (1.29), 543.0 (0.58)", "r²SCAN, half a hole": "534.2 (1.30), 542.9 (0.65)", "LAK, whole hole": "533.6 (1.26), 543.1 (0.56)"}, "edge_eV": {"r²SCAN, whole hole": 531.72, "r²SCAN, half a hole": 531.52, "LAK, whole hole": 531.66}, "mean_energy_eV": {"r²SCAN, whole hole": 538.76, "r²SCAN, half a hole": 538.92, "LAK, whole hole": 538.71}}, "change_from_the_perfect_film_eV": {"edge": {"r²SCAN, whole hole": -0.28, "r²SCAN, half a hole": -0.39, "LAK, whole hole": -0.27}, "mean energy": {"r²SCAN, whole hole": 0.05, "r²SCAN, half a hole": -0.09, "LAK, whole hole": 0.01}}, "run_times": ["r²SCAN ground state, with core levels and field gradients, in VASP, 2 runs (167 to 168 atoms): 505 to 799 s each on 16 vCPUs (AMD EPYC, Intel Xeon).", "r²SCAN single point with a core hole, and its absorption at that density, in VASP, 2 runs (167 to 168 atoms): 2,786 to 3,319 s each on 16 vCPUs (AMD EPYC).", "r²SCAN single point with half a core hole, and its absorption at that density, in VASP, 2 runs (167 to 168 atoms): 1,885 to 2,342 s each on 16 vCPUs (AMD EPYC, Intel Xeon).", "LAK single point with a core hole, and its absorption at that density, in VASP, 2 runs (167 to 168 atoms): 2,953 to 3,608 s each on 16 vCPUs (AMD EPYC, Intel Xeon).", "LAK ground state, with core levels and field gradients, in VASP, 2 runs (167 to 168 atoms): 767 to 800 s each on 16 vCPUs (AMD EPYC, Intel Xeon)."]}